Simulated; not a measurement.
{"material": "amorphous Ta₁O₂.₁₄N₀.₂₄ on GaN", "family": "amorphous insulators on GaN and silicon carbide", "design": {"channel": "GaN", "host": "Ta", "guest": null, "share": 0.5, "nitrogen": 0.1}, "what": "one periodic stack of amorphous Ta₁O₂.₁₄N₀.₂₄ and GaN(0001), with two interfaces", "formula": "Ga120Ta30H18N128O72", "method": "Quenched from the melt with the learned potential PET-MAD, and partly relaxed in r²SCAN with the channel's inner planes held. The barriers use this stack's line-up, HSE06 edges for the channel, and dielectric-dependent PBE0 edges for the vibrating glass. The channel is two mirrored halves, whose backs are capped with hydrogen and face each other across a gap.", "check_against_measurements": {"summary": "Barriers for holes were compared with 18 photoemission values from three groups, mostly of simple oxides on GaN. A change of insulator within one group's values was 0.63 eV off, against 1.03 eV for predicting no change, but among the metal oxides alone it was hardly better than predicting no change. Barriers for electrons failed the same check (1.6 eV off, no better than no change), and oxynitrides, the interface's own dipole and the other properties are unchecked.", "properties": {"barrier for holes": {"bar": "missed, with an error in a change of 0.63 eV, where 0.5 was allowed and predicting no change gives 1.03", "least_change_taken_as_resolved": "0.65 eV"}}, "failed": {"barrier for electrons": "an error in a change of 1.63 eV, against a bar of 0.50 and 1.60 for predicting no change"}}, "known_limit": "Against 12 measured cases on GaN and SiC, ten of this method's conduction edges were within about 0.8 eV, as often high as low. MgO's was about 3 eV too low, and that of an oxide of Al and Ti 1.5 eV too high. So a change in the barrier for electrons between insulators was no better than predicting none.", "caveats": ["By our own rule, a cell is partly crystallised if its cations' strongest Bragg peak is over half a perfect crystal's. Glassy ones have 0.15 to 0.4 of it, and some lie between.", "The hybrid's gaps of these glasses can miss those of real films by about 2 eV either way. Silica's is 9.9 eV against a measured 8.9 (Afanas'ev and Stesmans, 2000), and MgO's barriers on GaN are 2.3 eV for holes and 0.1 for electrons, against a measured 1.2 and 2.8 (Supardan and colleagues, 2019)."], "against_photoemission": "This very pair wasn't compared. In the check's Ta₂O₅ on GaN, the insulator's conduction edge over the channel's valence edge is 0.78 eV above one group's measured value, and the barrier for holes is 0.44 eV above one group's measured value. Nitrogen moves the valence edge, and this design may miss by another amount.", "quench_ps": 13.8, "partly_crystallised": false, "strongest_bragg_peak_of_the_cations": 0.21, "barriers_ev": {"electrons": 1.2, "holes": 0.427}, "r2scan_gap_at_one_k_point_ev": 1.794, "largest_force_left_ev_angstrom": 0.074, "structure_from_learned_potential": {"lattice_angstrom": [[9.567, 5.524, 0.0], [-9.567, 5.524, 0.0], [0.0, 0.0, 45.846]], "sites_fractional": [["Ga", 0.9998, 0.5024, 0.6106], ["Ga", 0.1672, 0.835, 0.6049], ["Ga", 0.9988, 0.0034, 0.6125], ["Ga", 0.1652, 0.339, 0.6128], ["Ga", 0.3357, 0.6708, 0.6151], ["Ga", 0.3331, 0.1729, 0.6105], ["Ga", 0.4994, 0.5024, 0.6136], ["Ga", 0.6618, 0.8328, 0.6126], ["Ga", 0.5038, 0.0031, 0.6122], ["Ga", 0.6713, 0.3319, 0.6136], ["Ga", 0.8292, 0.6683, 0.6114], ["Ga", 0.8323, 0.1641, 0.611], ["N", 0.1703, 0.6698, 0.5976], ["N", 0.3345, 0.0043, 0.5987], ["N", 0.1635, 0.1707, 0.5979], ["N", 0.333, 0.5046, 0.5989], ["N", 0.4958, 0.834, 0.5977], ["N", 0.5059, 0.337, 0.5989], ["N", 0.6627, 0.6666, 0.5974], ["N", 0.8312, 0.9962, 0.5978], ["N", 0.6667, 0.1667, 0.5972], ["N", 0.8333, 0.5028, 0.5986], ["N", 0.0003, 0.836, 0.5981], ["N", 0.9987, 0.3347, 0.5978], ["Ga", 0.1682, 0.6656, 0.5547], ["Ga", 0.3358, 0.0023, 0.5548], ["Ga", 0.1657, 0.1676, 0.5555], ["Ga", 0.3338, 0.5011, 0.5562], ["Ga", 0.4992, 0.8327, 0.5557], ["Ga", 0.5022, 0.3353, 0.556], ["Ga", 0.6651, 0.6664, 0.5555], ["Ga", 0.8324, 0.9988, 0.5555], ["Ga", 0.6668, 0.167, 0.5553], ["Ga", 0.8326, 0.4998, 0.5557], ["Ga", 0.9983, 0.8337, 0.5547], ["Ga", 0.0002, 0.3329, 0.5553], ["N", 0.0, 0.5, 0.5414], ["N", 0.1667, 0.8333, 0.5414], ["N", 0.0, 0.0, 0.5414], ["N", 0.1667, 0.3333, 0.5414], ["N", 0.3333, 0.6667, 0.5414], ["N", 0.3333, 0.1667, 0.5414], ["N", 0.5, 0.5, 0.5414], ["N", 0.6667, 0.8333, 0.5414], ["N", 0.5, 0.0, 0.5414], ["N", 0.6667, 0.3333, 0.5414], ["N", 0.8333, 0.6667, 0.5414], ["N", 0.8333, 0.1667, 0.5414], ["Ga", 0.0, 0.5, 0.4987], ["Ga", 0.1667, 0.8333, 0.4987], ["Ga", 0.0, 0.0, 0.4987], ["Ga", 0.1667, 0.3333, 0.4987], ["Ga", 0.3333, 0.6667, 0.4987], ["Ga", 0.3333, 0.1667, 0.4987], ["Ga", 0.5, 0.5, 0.4987], ["Ga", 0.6667, 0.8333, 0.4987], ["Ga", 0.5, 0.0, 0.4987], ["Ga", 0.6667, 0.3333, 0.4987], ["Ga", 0.8333, 0.6667, 0.4987], ["Ga", 0.8333, 0.1667, 0.4987], ["N", 0.1667, 0.6667, 0.4847], ["N", 0.3333, 1.0, 0.4847], ["N", 0.1667, 0.1667, 0.4847], ["N", 0.3333, 0.5, 0.4847], ["N", 0.5, 0.8333, 0.4847], ["N", 0.5, 0.3333, 0.4847], ["N", 0.6667, 0.6667, 0.4847], ["N", 0.8333, 1.0, 0.4847], ["N", 0.6667, 0.1667, 0.4847], ["N", 0.8333, 0.5, 0.4847], ["N", 0.0, 0.8333, 0.4847], ["N", 1.0, 0.3333, 0.4847], ["Ga", 0.1667, 0.6667, 0.442], ["Ga", 0.3333, 1.0, 0.442], ["Ga", 0.1667, 0.1667, 0.442], ["Ga", 0.3333, 0.5, 0.442], ["Ga", 0.5, 0.8333, 0.442], ["Ga", 0.5, 0.3333, 0.442], ["Ga", 0.6667, 0.6667, 0.442], ["Ga", 0.8333, 1.0, 0.442], ["Ga", 0.6667, 0.1667, 0.442], ["Ga", 0.8333, 0.5, 0.442], ["Ga", 0.0, 0.8333, 0.442], ["Ga", 1.0, 0.3333, 0.442], ["N", 0.0, 0.5, 0.4281], ["N", 0.1667, 0.8333, 0.4281], ["N", 0.0, 0.0, 0.4281], ["N", 0.1667, 0.3333, 0.4281], ["N", 0.3333, 0.6667, 0.4281], ["N", 0.3333, 0.1667, 0.4281], ["N", 0.5, 0.5, 0.4281], ["N", 0.6667, 0.8333, 0.4281], ["N", 0.5, 0.0, 0.4281], ["N", 0.6667, 0.3333, 0.4281], ["N", 0.8333, 0.6667, 0.4281], ["N", 0.8333, 0.1667, 0.4281], ["Ga", 0.0, 0.5, 0.3854], ["Ga", 0.1667, 0.8333, 0.3854], ["Ga", 0.0, 0.0, 0.3854], ["Ga", 0.1667, 0.3333, 0.3854], ["Ga", 0.3333, 0.6667, 0.3854], ["Ga", 0.3333, 0.1667, 0.3854], ["Ga", 0.5, 0.5, 0.3854], ["Ga", 0.6667, 0.8333, 0.3854], ["Ga", 0.5, 0.0, 0.3854], ["Ga", 0.6667, 0.3333, 0.3854], ["Ga", 0.8333, 0.6667, 0.3854], ["Ga", 0.8333, 0.1667, 0.3854], ["N", 0.1667, 0.6667, 0.3714], ["N", 0.3333, 1.0, 0.3714], ["N", 0.1667, 0.1667, 0.3714], ["N", 0.3333, 0.5, 0.3714], ["N", 0.5, 0.8333, 0.3714], ["N", 0.5, 0.3333, 0.3714], ["N", 0.6667, 0.6667, 0.3714], ["N", 0.8333, 1.0, 0.3714], ["N", 0.6667, 0.1667, 0.3714], ["N", 0.8333, 0.5, 0.3714], ["N", 0.0, 0.8333, 0.3714], ["N", 1.0, 0.3333, 0.3714], ["H", 0.3333, 1.0, 0.3492], ["H", 0.1667, 0.1667, 0.3492], ["H", 0.3333, 0.5, 0.3492], ["H", 0.5, 0.8333, 0.3492], ["H", 0.6667, 0.6667, 0.3492], ["H", 0.6667, 0.1667, 0.3492], ["H", 0.8333, 0.5, 0.3492], ["H", 0.0, 0.8333, 0.3492], ["H", 1.0, 0.3333, 0.3492], ["Ga", 0.0085, 0.5068, 0.9979], ["Ga", 0.1701, 0.8347, 0.0004], ["Ga", 0.0053, 0.0018, 0.0006], ["Ga", 0.1631, 0.3319, 0.9986], ["Ga", 0.3391, 0.6701, 0.9995], ["Ga", 0.3429, 0.1719, 0.0011], ["Ga", 0.5072, 0.4981, 0.9998], ["Ga", 0.67, 0.8317, 0.9998], ["Ga", 0.5041, 0.9989, 0.0029], ["Ga", 0.6743, 0.3353, 0.005], ["Ga", 0.8417, 0.6711, 0.0001], ["Ga", 0.8348, 0.1705, 0.0009], ["N", 0.1732, 0.6704, 0.0142], ["N", 0.3362, 0.0009, 0.0139], ["N", 0.1723, 0.1706, 0.0131], ["N", 0.3361, 0.4981, 0.0112], ["N", 0.5045, 0.8303, 0.0152], ["N", 0.5064, 0.3373, 0.0162], ["N", 0.6713, 0.6666, 0.0138], ["N", 0.8374, 0.0018, 0.0134], ["N", 0.6692, 0.1651, 0.0163], ["N", 0.8439, 0.5072, 0.0141], ["N", 0.0054, 0.8363, 0.0147], ["N", 0.0012, 0.3377, 0.0137], ["Ga", 0.1673, 0.6669, 0.0564], ["Ga", 0.3332, 0.9998, 0.0568], ["Ga", 0.1674, 0.1676, 0.0562], ["Ga", 0.3337, 0.4997, 0.0556], ["Ga", 0.5004, 0.832, 0.0571], ["Ga", 0.5004, 0.3342, 0.0578], ["Ga", 0.6674, 0.6667, 0.0565], ["Ga", 0.8336, 1.0, 0.0563], ["Ga", 0.6672, 0.1659, 0.058], ["Ga", 0.8364, 0.5023, 0.0567], ["Ga", 0.0007, 0.8336, 0.0569], ["Ga", 0.0002, 0.3346, 0.0563], ["N", 0.0, 0.5, 0.0706], ["N", 0.1667, 0.8333, 0.0706], ["N", 0.0, 0.0, 0.0706], ["N", 0.1667, 0.3333, 0.0706], ["N", 0.3333, 0.6667, 0.0706], ["N", 0.3333, 0.1667, 0.0706], ["N", 0.5, 0.5, 0.0706], ["N", 0.6667, 0.8333, 0.0706], ["N", 0.5, 0.0, 0.0706], ["N", 0.6667, 0.3333, 0.0706], ["N", 0.8333, 0.6667, 0.0706], ["N", 0.8333, 0.1667, 0.0706], ["Ga", 0.0, 0.5, 0.1133], ["Ga", 0.1667, 0.8333, 0.1133], ["Ga", 0.0, 0.0, 0.1133], ["Ga", 0.1667, 0.3333, 0.1133], ["Ga", 0.3333, 0.6667, 0.1133], ["Ga", 0.3333, 0.1667, 0.1133], ["Ga", 0.5, 0.5, 0.1133], ["Ga", 0.6667, 0.8333, 0.1133], ["Ga", 0.5, 0.0, 0.1133], ["Ga", 0.6667, 0.3333, 0.1133], ["Ga", 0.8333, 0.6667, 0.1133], ["Ga", 0.8333, 0.1667, 0.1133], ["N", 0.1667, 0.6667, 0.1273], ["N", 0.3333, 1.0, 0.1273], ["N", 0.1667, 0.1667, 0.1273], ["N", 0.3333, 0.5, 0.1273], ["N", 0.5, 0.8333, 0.1273], ["N", 0.5, 0.3333, 0.1273], ["N", 0.6667, 0.6667, 0.1273], ["N", 0.8333, 1.0, 0.1273], ["N", 0.6667, 0.1667, 0.1273], ["N", 0.8333, 0.5, 0.1273], ["N", 0.0, 0.8333, 0.1273], ["N", 1.0, 0.3333, 0.1273], ["Ga", 0.1667, 0.6667, 0.17], ["Ga", 0.3333, 1.0, 0.17], ["Ga", 0.1667, 0.1667, 0.17], ["Ga", 0.3333, 0.5, 0.17], ["Ga", 0.5, 0.8333, 0.17], ["Ga", 0.5, 0.3333, 0.17], ["Ga", 0.6667, 0.6667, 0.17], ["Ga", 0.8333, 1.0, 0.17], ["Ga", 0.6667, 0.1667, 0.17], ["Ga", 0.8333, 0.5, 0.17], ["Ga", 0.0, 0.8333, 0.17], ["Ga", 1.0, 0.3333, 0.17], ["N", 0.0, 0.5, 0.1839], ["N", 0.1667, 0.8333, 0.1839], ["N", 0.0, 0.0, 0.1839], ["N", 0.1667, 0.3333, 0.1839], ["N", 0.3333, 0.6667, 0.1839], ["N", 0.3333, 0.1667, 0.1839], ["N", 0.5, 0.5, 0.1839], ["N", 0.6667, 0.8333, 0.1839], ["N", 0.5, 0.0, 0.1839], ["N", 0.6667, 0.3333, 0.1839], ["N", 0.8333, 0.6667, 0.1839], ["N", 0.8333, 0.1667, 0.1839], ["Ga", 0.0, 0.5, 0.2266], ["Ga", 0.1667, 0.8333, 0.2266], ["Ga", 0.0, 0.0, 0.2266], ["Ga", 0.1667, 0.3333, 0.2266], ["Ga", 0.3333, 0.6667, 0.2266], ["Ga", 0.3333, 0.1667, 0.2266], ["Ga", 0.5, 0.5, 0.2266], ["Ga", 0.6667, 0.8333, 0.2266], ["Ga", 0.5, 0.0, 0.2266], ["Ga", 0.6667, 0.3333, 0.2266], ["Ga", 0.8333, 0.6667, 0.2266], ["Ga", 0.8333, 0.1667, 0.2266], ["N", 0.1667, 0.6667, 0.2406], ["N", 0.3333, 1.0, 0.2406], ["N", 0.1667, 0.1667, 0.2406], ["N", 0.3333, 0.5, 0.2406], ["N", 0.5, 0.8333, 0.2406], ["N", 0.5, 0.3333, 0.2406], ["N", 0.6667, 0.6667, 0.2406], ["N", 0.8333, 1.0, 0.2406], ["N", 0.6667, 0.1667, 0.2406], ["N", 0.8333, 0.5, 0.2406], ["N", 0.0, 0.8333, 0.2406], ["N", 1.0, 0.3333, 0.2406], ["H", 0.3333, 1.0, 0.2628], ["H", 0.1667, 0.1667, 0.2628], ["H", 0.3333, 0.5, 0.2628], ["H", 0.5, 0.8333, 0.2628], ["H", 0.6667, 0.6667, 0.2628], ["H", 0.6667, 0.1667, 0.2628], ["H", 0.8333, 0.5, 0.2628], ["H", 0.0, 0.8333, 0.2628], ["H", 1.0, 0.3333, 0.2628], ["O", 0.4112, 0.2323, 0.9064], ["O", 0.694, 0.3329, 0.9659], ["O", 0.0514, 0.5413, 0.9586], ["Ta", 0.516, 0.5828, 0.8633], ["Ta", 0.769, 0.2275, 0.6795], ["Ta", 0.6072, 0.3973, 0.7241], ["O", 0.3237, 0.0818, 0.862], ["O", 0.3422, 0.6299, 0.7627], ["Ta", 0.1996, 0.6773, 0.9345], ["Ta", 0.7612, 0.8836, 0.8855], ["Ta", 0.0199, 0.9993, 0.6921], ["O", 0.2641, 0.9998, 0.7427], ["O", 0.1224, 0.2404, 0.9038], ["O", 0.3944, 0.8886, 0.8261], ["O", 0.6888, 0.295, 0.7103], ["O", 0.3161, 0.8641, 0.9134], ["O", 0.8208, 0.16, 0.9601], ["O", 0.3276, 0.6886, 0.6568], ["N", 0.8291, 0.4175, 0.7963], ["Ta", 0.6947, 0.7081, 0.6766], ["Ta", 0.7949, 0.2161, 0.7908], ["O", 0.3985, 0.8915, 0.7683], ["N", 0.6199, 0.8088, 0.6526], ["Ta", 0.4133, 0.0784, 0.7689], ["Ta", 0.4028, 0.0459, 0.8987], ["Ta", 0.3256, 0.3281, 0.6747], ["O", 0.0868, 0.7169, 0.7583], ["O", 0.6145, 0.9074, 0.9021], ["O", 0.6968, 0.7758, 0.8498], ["O", 0.5542, 0.4988, 0.9589], ["N", 0.5543, 0.7594, 0.7105], ["O", 0.525, 0.2632, 0.7572], ["Ta", 0.8899, 0.5143, 0.897], ["Ta", 0.9849, 0.2475, 0.9281], ["Ta", 0.2447, 0.2033, 0.8801], ["O", 0.183, 0.3742, 0.6533], ["O", 0.003, 0.0019, 0.6525], ["N", 0.8216, 0.6645, 0.8007], ["Ta", 0.1302, 0.4979, 0.6793], ["Ta", 0.4648, 0.0812, 0.8331], ["O", 0.1441, 0.1586, 0.8456], ["O", 0.3785, 0.3908, 0.8713], ["O", 0.8573, 0.7047, 0.9595], ["O", 0.3206, 0.197, 0.6492], ["N", 0.8247, 0.8508, 0.7018], ["O", 0.2178, 0.6184, 0.8176], ["O", 0.7849, 0.5308, 0.8636], ["O", 0.4024, 0.2086, 0.9633], ["O", 0.883, 0.0388, 0.8652], ["Ta", 0.428, 0.5929, 0.7315], ["O", 0.1705, 0.0092, 0.9077], ["O", 0.5799, 0.1186, 0.797], ["O", 0.0168, 0.5609, 0.8637], ["O", 0.913, 0.3601, 0.91], ["O", 0.2926, 0.4795, 0.7026], ["O", 0.9564, 0.3489, 0.693], ["Ta", 0.9721, 0.1456, 0.8284], ["O", 0.6589, 0.5481, 0.698], ["O", 0.3338, 0.0863, 0.8037], ["N", 0.6696, 0.82, 0.9571], ["O", 0.5928, 0.2869, 0.8366], ["O", 0.516, 0.5053, 0.7468], ["O", 0.8585, 0.0561, 0.9191], ["O", 0.8658, 0.8217, 0.9106], ["Ta", 0.559, 0.3057, 0.9391], ["O", 0.5736, 0.523, 0.8281], ["O", 0.8139, 0.6932, 0.65], ["O", 0.5108, 0.9977, 0.6522], ["Ta", 0.668, 0.9828, 0.9407], ["O", 0.384, 0.6346, 0.8596], ["O", 0.4366, 0.3088, 0.7032], ["O", 0.9432, 0.0825, 0.7227], ["O", 0.6762, 0.0349, 0.6987], ["O", 0.0966, 0.8765, 0.6985], ["Ta", 0.1736, 0.5416, 0.8564], ["O", 0.0873, 0.3573, 0.8504], ["O", 0.5507, 0.7688, 0.8049], ["O", 0.9844, 0.2542, 0.7938], ["O", 0.7529, 0.0979, 0.7581], ["O", 0.8362, 0.1565, 0.6503], ["O", 0.1051, 0.3077, 0.9596], ["O", 0.4811, 0.4933, 0.6539], ["O", 0.1408, 0.6306, 0.7066], ["Ta", 0.9046, 0.5936, 0.774], ["O", 0.0295, 0.9928, 0.9607], ["O", 0.0144, 0.6837, 0.9146], ["O", 0.7194, 0.4792, 0.9179], ["O", 0.7097, 0.3134, 0.6521], ["Ta", 0.1964, 0.8189, 0.7225], ["O", 0.0416, 0.5319, 0.6493], ["O", 0.3678, 0.8723, 0.7052], ["Ta", 0.0417, 0.876, 0.934], ["Ta", 0.4964, 0.8501, 0.6761], ["O", 0.1682, 0.1855, 0.6963], ["O", 0.3355, 0.6865, 0.9594], ["Ta", 0.7149, 0.4722, 0.8265], ["O", 0.5319, 0.979, 0.9644], ["O", 0.7913, 0.5371, 0.743], ["O", 0.1567, 0.8283, 0.9591], ["O", 0.1958, 0.5718, 0.9022], ["O", 0.7883, 0.1449, 0.8283], ["O", 0.7344, 0.8364, 0.7616], ["O", 0.5261, 0.0492, 0.8707], ["Ta", 0.6855, 0.6652, 0.9377], ["Ta", 0.3813, 0.7559, 0.7964], ["N", 0.9, 0.9695, 0.8097], ["Ta", 0.7549, 0.9558, 0.7281], ["Ta", 0.7474, 0.7988, 0.8015], ["N", 0.6024, 0.6541, 0.9005], ["O", 0.5703, 0.1486, 0.923]]}, "structure_after_r2scan": {"lattice_angstrom": [[9.567, 5.524, 0.0], [-9.567, 5.524, 0.0], [0.0, 0.0, 45.846]], "sites_fractional": [["Ga", 0.9983, 0.5011, 0.6111], ["Ga", 0.1649, 0.8333, 0.6055], ["Ga", 0.9974, 0.0002, 0.6137], ["Ga", 0.1635, 0.338, 0.6126], ["Ga", 0.3339, 0.6698, 0.6151], ["Ga", 0.3314, 0.1709, 0.6104], ["Ga", 0.4964, 0.499, 0.6135], ["Ga", 0.6593, 0.831, 0.6125], ["Ga", 0.5025, 0.0019, 0.6123], ["Ga", 0.6694, 0.3303, 0.6133], ["Ga", 0.8254, 0.6642, 0.6121], ["Ga", 0.8309, 0.1637, 0.6114], ["N", 0.1684, 0.6682, 0.5978], ["N", 0.3328, 0.0024, 0.5987], ["N", 0.1609, 0.1685, 0.5982], ["N", 0.3314, 0.5036, 0.5988], ["N", 0.494, 0.8331, 0.5976], ["N", 0.504, 0.335, 0.5986], ["N", 0.6609, 0.6648, 0.5975], ["N", 0.8307, 0.9956, 0.5984], ["N", 0.6656, 0.1652, 0.5971], ["N", 0.8323, 0.5013, 0.5985], ["N", 0.9965, 0.8319, 0.5985], ["N", 0.9973, 0.334, 0.5979], ["Ga", 0.1679, 0.6654, 0.555], ["Ga", 0.3355, 0.0018, 0.555], ["Ga", 0.1649, 0.1672, 0.5557], ["Ga", 0.3336, 0.5011, 0.5562], ["Ga", 0.499, 0.8328, 0.5557], ["Ga", 0.502, 0.3351, 0.556], ["Ga", 0.665, 0.6663, 0.5556], ["Ga", 0.8325, 0.9989, 0.5559], ["Ga", 0.6668, 0.1668, 0.5553], ["Ga", 0.8327, 0.4999, 0.5558], ["Ga", 0.9975, 0.8332, 0.5551], ["Ga", 0.9999, 0.3329, 0.5555], ["N", 0.0, 0.5, 0.5414], ["N", 0.1667, 0.8333, 0.5414], ["N", 0.0, 0.0, 0.5414], ["N", 0.1667, 0.3333, 0.5414], ["N", 0.3333, 0.6667, 0.5414], ["N", 0.3333, 0.1667, 0.5414], ["N", 0.5, 0.5, 0.5414], ["N", 0.6667, 0.8333, 0.5414], ["N", 0.5, 0.0, 0.5414], ["N", 0.6667, 0.3333, 0.5414], ["N", 0.8333, 0.6667, 0.5414], ["N", 0.8333, 0.1667, 0.5414], ["Ga", 0.0, 0.5, 0.4987], ["Ga", 0.1667, 0.8333, 0.4987], ["Ga", 0.0, 0.0, 0.4987], ["Ga", 0.1667, 0.3333, 0.4987], ["Ga", 0.3333, 0.6667, 0.4987], ["Ga", 0.3333, 0.1667, 0.4987], ["Ga", 0.5, 0.5, 0.4987], ["Ga", 0.6667, 0.8333, 0.4987], ["Ga", 0.5, 0.0, 0.4987], ["Ga", 0.6667, 0.3333, 0.4987], ["Ga", 0.8333, 0.6667, 0.4987], ["Ga", 0.8333, 0.1667, 0.4987], ["N", 0.1667, 0.6667, 0.4847], ["N", 0.3333, 1.0, 0.4847], ["N", 0.1667, 0.1667, 0.4847], ["N", 0.3333, 0.5, 0.4847], ["N", 0.5, 0.8333, 0.4847], ["N", 0.5, 0.3333, 0.4847], ["N", 0.6667, 0.6667, 0.4847], ["N", 0.8333, 1.0, 0.4847], ["N", 0.6667, 0.1667, 0.4847], ["N", 0.8333, 0.5, 0.4847], ["N", 0.0, 0.8333, 0.4847], ["N", 1.0, 0.3333, 0.4847], ["Ga", 0.1667, 0.6667, 0.442], ["Ga", 0.3333, 1.0, 0.442], ["Ga", 0.1667, 0.1667, 0.442], ["Ga", 0.3333, 0.5, 0.442], ["Ga", 0.5, 0.8333, 0.442], ["Ga", 0.5, 0.3333, 0.442], ["Ga", 0.6667, 0.6667, 0.442], ["Ga", 0.8333, 1.0, 0.442], ["Ga", 0.6667, 0.1667, 0.442], ["Ga", 0.8333, 0.5, 0.442], ["Ga", 0.0, 0.8333, 0.442], ["Ga", 1.0, 0.3333, 0.442], ["N", 0.0, 0.5, 0.4281], ["N", 0.1667, 0.8333, 0.4281], ["N", 0.0, 0.0, 0.4281], ["N", 0.1667, 0.3333, 0.4281], ["N", 0.3333, 0.6667, 0.4281], ["N", 0.3333, 0.1667, 0.4281], ["N", 0.5, 0.5, 0.4281], ["N", 0.6667, 0.8333, 0.4281], ["N", 0.5, 0.0, 0.4281], ["N", 0.6667, 0.3333, 0.4281], ["N", 0.8333, 0.6667, 0.4281], ["N", 0.8333, 0.1667, 0.4281], ["Ga", 0.0, 0.5, 0.3854], ["Ga", 0.1667, 0.8333, 0.3854], ["Ga", 0.0, 0.0, 0.3854], ["Ga", 0.1667, 0.3333, 0.3854], ["Ga", 0.3333, 0.6667, 0.3854], ["Ga", 0.3333, 0.1667, 0.3854], ["Ga", 0.5, 0.5, 0.3854], ["Ga", 0.6667, 0.8333, 0.3854], ["Ga", 0.5, 0.0, 0.3854], ["Ga", 0.6667, 0.3333, 0.3854], ["Ga", 0.8333, 0.6667, 0.3854], ["Ga", 0.8333, 0.1667, 0.3854], ["N", 0.1667, 0.6667, 0.3714], ["N", 0.3333, 1.0, 0.3714], ["N", 0.1667, 0.1667, 0.3714], ["N", 0.3333, 0.5, 0.3714], ["N", 0.5, 0.8333, 0.3714], ["N", 0.5, 0.3333, 0.3714], ["N", 0.6667, 0.6667, 0.3714], ["N", 0.8333, 1.0, 0.3714], ["N", 0.6667, 0.1667, 0.3714], ["N", 0.8333, 0.5, 0.3714], ["N", 0.0, 0.8333, 0.3714], ["N", 1.0, 0.3333, 0.3714], ["H", 0.3333, 1.0, 0.3492], ["H", 0.1667, 0.1667, 0.3492], ["H", 0.3333, 0.5, 0.3492], ["H", 0.5, 0.8333, 0.3492], ["H", 0.6667, 0.6667, 0.3492], ["H", 0.6667, 0.1667, 0.3492], ["H", 0.8333, 0.5, 0.3492], ["H", 0.0, 0.8333, 0.3492], ["H", 1.0, 0.3333, 0.3492], ["Ga", 0.0054, 0.5042, 0.9979], ["Ga", 0.167, 0.8323, 1.0], ["Ga", 0.0027, 0.9996, 0.0], ["Ga", 0.1601, 0.3294, 0.9979], ["Ga", 0.3359, 0.6682, 0.999], ["Ga", 0.3397, 0.1701, 0.0005], ["Ga", 0.5038, 0.4957, 0.9997], ["Ga", 0.6669, 0.829, 0.9993], ["Ga", 0.5021, 0.9974, 0.0023], ["Ga", 0.6712, 0.3326, 0.0036], ["Ga", 0.8386, 0.6693, 0.9997], ["Ga", 0.8326, 0.1679, 0.0008], ["N", 0.1705, 0.6686, 0.014], ["N", 0.334, 0.9993, 0.0134], ["N", 0.1696, 0.1684, 0.0129], ["N", 0.3332, 0.4962, 0.011], ["N", 0.5019, 0.8285, 0.0148], ["N", 0.5041, 0.3349, 0.0157], ["N", 0.6686, 0.6644, 0.0137], ["N", 0.8349, 0.9991, 0.0132], ["N", 0.6675, 0.1639, 0.0159], ["N", 0.8401, 0.5043, 0.0136], ["N", 0.0028, 0.8343, 0.0145], ["N", 0.9992, 0.3354, 0.0137], ["Ga", 0.1671, 0.6668, 0.0563], ["Ga", 0.333, 0.9997, 0.0565], ["Ga", 0.167, 0.1673, 0.056], ["Ga", 0.3331, 0.4994, 0.0554], ["Ga", 0.5001, 0.8319, 0.0568], ["Ga", 0.5003, 0.3339, 0.0574], ["Ga", 0.667, 0.6665, 0.0563], ["Ga", 0.8333, 0.9996, 0.0562], ["Ga", 0.667, 0.166, 0.0577], ["Ga", 0.8356, 0.5017, 0.0564], ["Ga", 0.0004, 0.8334, 0.0567], ["Ga", 1.0, 0.3343, 0.0562], ["N", 0.0, 0.5, 0.0706], ["N", 0.1667, 0.8333, 0.0706], ["N", 0.0, 0.0, 0.0706], ["N", 0.1667, 0.3333, 0.0706], ["N", 0.3333, 0.6667, 0.0706], ["N", 0.3333, 0.1667, 0.0706], ["N", 0.5, 0.5, 0.0706], ["N", 0.6667, 0.8333, 0.0706], ["N", 0.5, 0.0, 0.0706], ["N", 0.6667, 0.3333, 0.0706], ["N", 0.8333, 0.6667, 0.0706], ["N", 0.8333, 0.1667, 0.0706], ["Ga", 0.0, 0.5, 0.1133], ["Ga", 0.1667, 0.8333, 0.1133], ["Ga", 0.0, 0.0, 0.1133], ["Ga", 0.1667, 0.3333, 0.1133], ["Ga", 0.3333, 0.6667, 0.1133], ["Ga", 0.3333, 0.1667, 0.1133], ["Ga", 0.5, 0.5, 0.1133], ["Ga", 0.6667, 0.8333, 0.1133], ["Ga", 0.5, 0.0, 0.1133], ["Ga", 0.6667, 0.3333, 0.1133], ["Ga", 0.8333, 0.6667, 0.1133], ["Ga", 0.8333, 0.1667, 0.1133], ["N", 0.1667, 0.6667, 0.1273], ["N", 0.3333, 1.0, 0.1273], ["N", 0.1667, 0.1667, 0.1273], ["N", 0.3333, 0.5, 0.1273], ["N", 0.5, 0.8333, 0.1273], ["N", 0.5, 0.3333, 0.1273], ["N", 0.6667, 0.6667, 0.1273], ["N", 0.8333, 1.0, 0.1273], ["N", 0.6667, 0.1667, 0.1273], ["N", 0.8333, 0.5, 0.1273], ["N", 0.0, 0.8333, 0.1273], ["N", 1.0, 0.3333, 0.1273], ["Ga", 0.1667, 0.6667, 0.17], ["Ga", 0.3333, 1.0, 0.17], ["Ga", 0.1667, 0.1667, 0.17], ["Ga", 0.3333, 0.5, 0.17], ["Ga", 0.5, 0.8333, 0.17], ["Ga", 0.5, 0.3333, 0.17], ["Ga", 0.6667, 0.6667, 0.17], ["Ga", 0.8333, 1.0, 0.17], ["Ga", 0.6667, 0.1667, 0.17], ["Ga", 0.8333, 0.5, 0.17], ["Ga", 0.0, 0.8333, 0.17], ["Ga", 1.0, 0.3333, 0.17], ["N", 0.0, 0.5, 0.1839], ["N", 0.1667, 0.8333, 0.1839], ["N", 0.0, 0.0, 0.1839], ["N", 0.1667, 0.3333, 0.1839], ["N", 0.3333, 0.6667, 0.1839], ["N", 0.3333, 0.1667, 0.1839], ["N", 0.5, 0.5, 0.1839], ["N", 0.6667, 0.8333, 0.1839], ["N", 0.5, 0.0, 0.1839], ["N", 0.6667, 0.3333, 0.1839], ["N", 0.8333, 0.6667, 0.1839], ["N", 0.8333, 0.1667, 0.1839], ["Ga", 0.0, 0.5, 0.2266], ["Ga", 0.1667, 0.8333, 0.2266], ["Ga", 0.0, 0.0, 0.2266], ["Ga", 0.1667, 0.3333, 0.2266], ["Ga", 0.3333, 0.6667, 0.2266], ["Ga", 0.3333, 0.1667, 0.2266], ["Ga", 0.5, 0.5, 0.2266], ["Ga", 0.6667, 0.8333, 0.2266], ["Ga", 0.5, 0.0, 0.2266], ["Ga", 0.6667, 0.3333, 0.2266], ["Ga", 0.8333, 0.6667, 0.2266], ["Ga", 0.8333, 0.1667, 0.2266], ["N", 0.1667, 0.6667, 0.2406], ["N", 0.3333, 1.0, 0.2406], ["N", 0.1667, 0.1667, 0.2406], ["N", 0.3333, 0.5, 0.2406], ["N", 0.5, 0.8333, 0.2406], ["N", 0.5, 0.3333, 0.2406], ["N", 0.6667, 0.6667, 0.2406], ["N", 0.8333, 1.0, 0.2406], ["N", 0.6667, 0.1667, 0.2406], ["N", 0.8333, 0.5, 0.2406], ["N", 0.0, 0.8333, 0.2406], ["N", 1.0, 0.3333, 0.2406], ["H", 0.3333, 1.0, 0.2628], ["H", 0.1667, 0.1667, 0.2628], ["H", 0.3333, 0.5, 0.2628], ["H", 0.5, 0.8333, 0.2628], ["H", 0.6667, 0.6667, 0.2628], ["H", 0.6667, 0.1667, 0.2628], ["H", 0.8333, 0.5, 0.2628], ["H", 0.0, 0.8333, 0.2628], ["H", 1.0, 0.3333, 0.2628], ["O", 0.3967, 0.2247, 0.9048], ["O", 0.6781, 0.3213, 0.9644], ["O", 0.0403, 0.5315, 0.9585], ["Ta", 0.4977, 0.5734, 0.8631], ["Ta", 0.761, 0.2253, 0.6797], ["Ta", 0.5859, 0.3882, 0.7265], ["O", 0.3041, 0.0688, 0.861], ["O", 0.3393, 0.6192, 0.7595], ["Ta", 0.1879, 0.6674, 0.9341], ["Ta", 0.7475, 0.8736, 0.885], ["Ta", 0.0088, 0.9776, 0.6936], ["O", 0.2476, 0.0009, 0.7412], ["O", 0.108, 0.2283, 0.9031], ["O", 0.3584, 0.8674, 0.822], ["O", 0.6762, 0.3001, 0.7086], ["O", 0.3009, 0.8523, 0.9131], ["O", 0.8161, 0.1533, 0.9602], ["O", 0.3242, 0.6894, 0.6565], ["N", 0.8013, 0.3989, 0.7938], ["Ta", 0.6709, 0.6927, 0.675], ["Ta", 0.7726, 0.1988, 0.7898], ["O", 0.3516, 0.8639, 0.7633], ["N", 0.6101, 0.8015, 0.6521], ["Ta", 0.3918, 0.0637, 0.7679], ["Ta", 0.3839, 0.0334, 0.8979], ["Ta", 0.3124, 0.3163, 0.675], ["O", 0.0687, 0.6967, 0.7594], ["O", 0.6047, 0.9015, 0.9022], ["O", 0.6757, 0.7646, 0.8498], ["O", 0.5443, 0.493, 0.9588], ["N", 0.542, 0.7661, 0.7111], ["O", 0.516, 0.2482, 0.7567], ["Ta", 0.8781, 0.5033, 0.896], ["Ta", 0.9759, 0.2409, 0.9281], ["Ta", 0.2279, 0.1923, 0.8787], ["O", 0.1781, 0.3723, 0.6531], ["O", 0.0019, 0.9753, 0.6529], ["N", 0.7972, 0.6457, 0.7994], ["Ta", 0.1247, 0.4916, 0.6801], ["Ta", 0.4381, 0.0582, 0.8316], ["O", 0.1241, 0.1464, 0.8444], ["O", 0.3585, 0.3794, 0.8696], ["O", 0.8495, 0.6989, 0.9591], ["O", 0.3175, 0.1927, 0.6489], ["N", 0.8068, 0.8446, 0.698], ["O", 0.1999, 0.593, 0.8152], ["O", 0.7633, 0.4953, 0.8623], ["O", 0.3884, 0.2035, 0.962], ["O", 0.866, 0.0265, 0.8642], ["Ta", 0.4382, 0.5809, 0.7302], ["O", 0.1582, 0.9965, 0.9072], ["O", 0.5539, 0.0881, 0.7954], ["O", 0.0081, 0.5614, 0.8631], ["O", 0.899, 0.3497, 0.9092], ["O", 0.2921, 0.4732, 0.7027], ["O", 0.9492, 0.3449, 0.6939], ["Ta", 0.9505, 0.1278, 0.8268], ["O", 0.5911, 0.5536, 0.7052], ["O", 0.3123, 0.074, 0.8023], ["N", 0.6624, 0.8125, 0.9566], ["O", 0.5638, 0.2659, 0.8324], ["O", 0.4952, 0.4784, 0.7534], ["O", 0.8487, 0.0499, 0.9183], ["O", 0.8525, 0.8105, 0.9099], ["Ta", 0.5441, 0.2981, 0.9377], ["O", 0.5582, 0.5157, 0.8282], ["O", 0.7861, 0.6583, 0.6511], ["O", 0.5133, 0.0005, 0.6522], ["Ta", 0.6617, 0.9756, 0.9405], ["O", 0.3665, 0.6265, 0.8594], ["O", 0.4225, 0.2945, 0.7036], ["O", 0.9362, 0.0504, 0.7266], ["O", 0.6738, 0.0338, 0.6984], ["O", 0.0765, 0.8512, 0.7025], ["Ta", 0.1569, 0.5299, 0.8555], ["O", 0.0655, 0.346, 0.8502], ["O", 0.525, 0.7552, 0.8041], ["O", 0.9625, 0.2378, 0.7927], ["O", 0.7337, 0.0811, 0.7572], ["O", 0.8334, 0.1579, 0.6506], ["O", 0.1004, 0.3015, 0.9591], ["O", 0.4732, 0.485, 0.6534], ["O", 0.1432, 0.6256, 0.7077], ["Ta", 0.8825, 0.5783, 0.7724], ["O", 0.0187, 0.9856, 0.96], ["O", 0.002, 0.6737, 0.9142], ["O", 0.7088, 0.4759, 0.9175], ["O", 0.7086, 0.3142, 0.6516], ["Ta", 0.1949, 0.8094, 0.7257], ["O", 0.0391, 0.5286, 0.65], ["O", 0.3555, 0.8755, 0.7028], ["Ta", 0.0289, 0.8646, 0.9339], ["Ta", 0.4869, 0.8485, 0.6767], ["O", 0.1479, 0.1733, 0.6932], ["O", 0.326, 0.6796, 0.9589], ["Ta", 0.6904, 0.452, 0.8249], ["O", 0.5265, 0.9772, 0.9637], ["O", 0.7766, 0.5372, 0.7398], ["O", 0.1461, 0.8198, 0.9589], ["O", 0.1795, 0.5591, 0.902], ["O", 0.7682, 0.1304, 0.8276], ["O", 0.7077, 0.8107, 0.7607], ["O", 0.4996, 0.0265, 0.8688], ["Ta", 0.6754, 0.6548, 0.9369], ["Ta", 0.3537, 0.732, 0.7932], ["N", 0.8734, 0.951, 0.8085], ["Ta", 0.7412, 0.9416, 0.7279], ["Ta", 0.7199, 0.7783, 0.8008], ["N", 0.5858, 0.6422, 0.9006], ["O", 0.5535, 0.1411, 0.921]]}, "definitions": "The barrier for holes is the channel's valence edge less the insulator's, and that for electrons is the insulator's conduction edge less the channel's. By our own rule, the glass's valence edge passes over one filled level for every 20 anions, which in oxides usually puts it 0.2 to 0.7 eV under the highest, and with nitrogen can put it further. Its conduction edge passes over up to as many empty levels that are spread over fewer than ten atoms.", "run_times": ["r²SCAN and HSE06 on the channel's crystal (4 atoms): 11 s on 16 vCPUs (Intel Xeon).", "melt, quench and vibrations of the glass with PET-MAD, 6 runs (98 atoms): 808 to 2,066 s each on 4 vCPUs (AMD EPYC, Intel Xeon).", "r²SCAN relaxation of the glass in the DFT code, 6 runs (98 atoms): 106 to 384 s each on 16 vCPUs (AMD EPYC).", "levels of the glass in the DFT code, once with HSE06 and twice with dielectric-dependent PBE0, 6 runs (98 atoms): 179 to 394 s each on 16 vCPUs (AMD EPYC).", "melt and quench of the insulator on the channel with PET-MAD, 10 runs (278 atoms): 746 to 6,553 s each on 16 vCPUs (AMD EPYC, Intel Xeon).", "r²SCAN relaxation of the stack in the DFT code, 10 runs (368 atoms): 417 to 1,246 s each on 16 vCPUs (AMD EPYC, Intel Xeon)."]}